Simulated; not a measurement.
{"series": "Ions by the loss of O from FeOBrₙ, in the gas", "what_changes": "the number of Br ligands, n", "about": "These values are gathered from the members' own records, and the series may have further members that aren't given here. A pair of members is compared in the methods that have both. The methods disagree on it if two put it in opposite orders, each by more than any stated margin, and it's otherwise too close to tell if one is within that margin. Signs are counted likewise. A percentage is null where the mean size is within the margin. Agreement between methods doesn't show that they're right.", "quantities": [{"quantity": "the threshold at 0 K of dissociative attachment, with the electron on what is lost, in eV", "methods_and_checks": ["A threshold is the least energy that an electron has to bring for the parts at rest, with no barrier or resonance calculated, and a negative one means that the step gives out energy. Single points in PySCF, in a triple-zeta basis with diffuse functions (quadruple zeta for CCSD(T)), on ωB97X-D3(BJ) structures, with a shared spin–orbit shift and, unless the value is vertical, zero-point energy. A member may never have been made. Each ion has the lowest form that any start reached. Other isomers weren't searched for, and may lie lower. Thresholds of attachment aren't checked against measurements."], "members": [{"member": "e⁻ + FeO → Fe + O⁻", "ωB97M-V": 2.34, "PBE0-D3(BJ)": 2.77, "r²SCAN-D4": 3.45, "B2GP-PLYP-D3(BJ)": 1.99, "CCSD(T)": 2.67}, {"member": "e⁻ + FeOBr → FeBr + O⁻", "note": "The methods disagree on the spin of FeBr: the quartet is lower in ωB97M-V, by up to 0.17 eV. The relaxed FeBr is taken as the sextet in every method. ωB97M-V is 0.45 eV from CCSD(T) for this value, so the main value is unsure.", "ωB97M-V": 2.99, "PBE0-D3(BJ)": 3.1, "r²SCAN-D4": 3.62, "B2GP-PLYP-D3(BJ)": 3.29, "CCSD(T)": 3.44}, {"member": "e⁻ + FeOBr2 → FeBr2 + O⁻", "note": "ωB97M-V is 0.71 eV from CCSD(T) for this value, so the main value is unsure. CCSD(T) is unsure, since its triples move it by 0.84 eV for this value. Its own record has more doubts.", "ωB97M-V": 0.4, "PBE0-D3(BJ)": 0.84, "r²SCAN-D4": 1.86, "B2GP-PLYP-D3(BJ)": 0.03, "CCSD(T)": 1.11}], "agreement": {"margin": 0.05, "all methods": {"on_each_member's_sign": {"agree": 2, "disagree": 0, "too_close_to_tell": 1}, "on_each_pair's_order": {"agree": 3, "disagree": 0}}, "PBE0-D3(BJ) against ωB97M-V": {"on_each_member's_sign": {"agree": 3, "disagree": 0}, "on_each_pair's_order": {"agree": 3, "disagree": 0}, "mean_difference": 0.327, "mean_absolute_difference_as_percent_of_the_mean_size": 17.1, "mean_absolute_difference_in_changes_between_members_as_percent_of_their_mean_size": 12.7}, "r²SCAN-D4 against ωB97M-V": {"on_each_member's_sign": {"agree": 3, "disagree": 0}, "on_each_pair's_order": {"agree": 3, "disagree": 0}, "mean_difference": 1.07, "mean_absolute_difference_as_percent_of_the_mean_size": 55.8, "mean_absolute_difference_in_changes_between_members_as_percent_of_their_mean_size": 32.0}, "B2GP-PLYP-D3(BJ) against ωB97M-V": {"on_each_member's_sign": {"agree": 2, "disagree": 0, "too_close_to_tell": 1}, "on_each_pair's_order": {"agree": 3, "disagree": 0}, "mean_difference": -0.14, "mean_absolute_difference_as_percent_of_the_mean_size": 17.8, "mean_absolute_difference_in_changes_between_members_as_percent_of_their_mean_size": 25.9}, "CCSD(T) against ωB97M-V": {"on_each_member's_sign": {"agree": 3, "disagree": 0}, "on_each_pair's_order": {"agree": 3, "disagree": 0}, "mean_difference": 0.497, "mean_absolute_difference_as_percent_of_the_mean_size": 26.0, "mean_absolute_difference_in_changes_between_members_as_percent_of_their_mean_size": 14.7}}}, {"quantity": "the threshold at 0 K of dissociative ionisation, in eV", "methods_and_checks": ["A threshold is the least energy that an electron has to bring for the parts at rest, with no barrier or resonance calculated, and a negative one means that the step gives out energy. Single points in PySCF, in a triple-zeta basis with diffuse functions (quadruple zeta for CCSD(T)), on ωB97X-D3(BJ) structures, with a shared spin–orbit shift and, unless the value is vertical, zero-point energy. A member may never have been made. Each ion has the lowest form that any start reached. Other isomers weren't searched for, and may lie lower. The check that follows covers only the members that are marked as within it. On 16 measured thresholds of dissociative ionisation (of halomethanes, three hydrides and three carbonyls), ωB97M-V is off by a mean of 0.25 eV (2.1%), which passes the limit of 3% that was set beforehand, as do its trends."], "members": [{"member": "e⁻ + FeO → Fe⁺ + O + 2 e⁻", "note": "The methods disagree on the spin of Fe⁺: the quartet is lower in ωB97M-V, by up to 0.13 eV. The relaxed Fe⁺ is taken as the sextet in every method. CCSD(T) is unsure, since its triples move it by 0.89 eV for this value. Its own record has more doubts.", "ωB97M-V": 11.88, "PBE0-D3(BJ)": 11.79, "r²SCAN-D4": 12.68, "B2GP-PLYP-D3(BJ)": 11.16, "CCSD(T)": 11.94}, {"member": "e⁻ + FeOBr → FeBr⁺ + O + 2 e⁻", "note": "ωB97M-V is 0.57 eV from CCSD(T) for this value, so the main value is unsure. CCSD(T) is unsure, since its triples move it by 0.66 eV for this value.", "ωB97M-V": 12.17, "PBE0-D3(BJ)": 12.29, "r²SCAN-D4": 12.94, "B2GP-PLYP-D3(BJ)": 12.53, "CCSD(T)": 12.73}, {"member": "e⁻ + FeOBr2 → FeBr2⁺ + O + 2 e⁻", "note": "The double hybrid lies 0.62 eV outside the other functionals' range for this value. Either side may be wrong, as where one determinant describes a species badly. In the reference determinant of B2GP-PLYP-D3(BJ), FeOBr2 is a mixture of spins (⟨S²⟩ is 6.63, against 6.00 for a pure quintet), which makes B2GP-PLYP-D3(BJ) less sure.", "ωB97M-V": 11.9, "PBE0-D3(BJ)": 11.87, "r²SCAN-D4": 12.55, "B2GP-PLYP-D3(BJ)": 11.25, "CCSD(T)": 12.24}], "agreement": {"margin": 0.05, "all methods": {"on_each_member's_sign": {"agree": 3, "disagree": 0}, "on_each_pair's_order": {"agree": 2, "disagree": 1}}, "PBE0-D3(BJ) against ωB97M-V": {"on_each_member's_sign": {"agree": 3, "disagree": 0}, "on_each_pair's_order": {"agree": 2, "disagree": 0, "too_close_to_tell": 1}, "mean_difference": 0.0, "mean_absolute_difference_as_percent_of_the_mean_size": 0.7, "mean_absolute_difference_in_changes_between_members_as_percent_of_their_mean_size": 72.4}, "r²SCAN-D4 against ωB97M-V": {"on_each_member's_sign": {"agree": 3, "disagree": 0}, "on_each_pair's_order": {"agree": 2, "disagree": 0, "too_close_to_tell": 1}, "mean_difference": 0.74, "mean_absolute_difference_as_percent_of_the_mean_size": 6.2, "mean_absolute_difference_in_changes_between_members_as_percent_of_their_mean_size": 51.7}, "B2GP-PLYP-D3(BJ) against ωB97M-V": {"on_each_member's_sign": {"agree": 3, "disagree": 0}, "on_each_pair's_order": {"agree": 2, "disagree": 0, "too_close_to_tell": 1}, "mean_difference": -0.337, "mean_absolute_difference_as_percent_of_the_mean_size": 4.8, "mean_absolute_difference_in_changes_between_members_as_percent_of_their_mean_size": 372.4}, "CCSD(T) against ωB97M-V": {"on_each_member's_sign": {"agree": 3, "disagree": 0}, "on_each_pair's_order": {"agree": 2, "disagree": 0, "too_close_to_tell": 1}, "mean_difference": 0.32, "mean_absolute_difference_as_percent_of_the_mean_size": 2.7, "mean_absolute_difference_in_changes_between_members_as_percent_of_their_mean_size": 172.4}}}, {"quantity": "the threshold at 0 K of dissociative attachment, with the electron on what remains, in eV", "methods_and_checks": ["A threshold is the least energy that an electron has to bring for the parts at rest, with no barrier or resonance calculated, and a negative one means that the step gives out energy. Single points in PySCF, in a triple-zeta basis with diffuse functions (quadruple zeta for CCSD(T)), on ωB97X-D3(BJ) structures, with a shared spin–orbit shift and, unless the value is vertical, zero-point energy. A member may never have been made. Each ion has the lowest form that any start reached. Other isomers weren't searched for, and may lie lower. Thresholds of attachment aren't checked against measurements."], "members": [{"member": "e⁻ + FeO → Fe⁻ + O", "note": "ωB97M-V is 0.43 eV from CCSD(T) for this value, so the main value is unsure.", "ωB97M-V": 3.7, "PBE0-D3(BJ)": 3.9, "r²SCAN-D4": 4.48, "B2GP-PLYP-D3(BJ)": 3.3, "CCSD(T)": 4.14}, {"member": "e⁻ + FeOBr → FeBr⁻ + O", "note": "ωB97M-V is 0.49 eV from CCSD(T) for this value, so the main value is unsure.", "ωB97M-V": 2.64, "PBE0-D3(BJ)": 2.88, "r²SCAN-D4": 3.38, "B2GP-PLYP-D3(BJ)": 3.11, "CCSD(T)": 3.13}, {"member": "e⁻ + FeOBr2 → FeBr2⁻ + O", "note": "ωB97M-V is 0.82 eV from CCSD(T) for this value, so the main value is unsure. CCSD(T) is unsure, since its triples move it by 0.79 eV for this value. Its own record has more doubts.", "ωB97M-V": -0.41, "PBE0-D3(BJ)": 0.17, "r²SCAN-D4": 1.16, "B2GP-PLYP-D3(BJ)": -0.71, "CCSD(T)": 0.41}], "agreement": {"margin": 0.05, "all methods": {"on_each_member's_sign": {"agree": 2, "disagree": 1}, "on_each_pair's_order": {"agree": 3, "disagree": 0}}, "PBE0-D3(BJ) against ωB97M-V": {"on_each_member's_sign": {"agree": 2, "disagree": 1}, "on_each_pair's_order": {"agree": 3, "disagree": 0}, "mean_difference": 0.34, "mean_absolute_difference_as_percent_of_the_mean_size": 15.1, "mean_absolute_difference_in_changes_between_members_as_percent_of_their_mean_size": 9.2}, "r²SCAN-D4 against ωB97M-V": {"on_each_member's_sign": {"agree": 2, "disagree": 1}, "on_each_pair's_order": {"agree": 3, "disagree": 0}, "mean_difference": 1.03, "mean_absolute_difference_as_percent_of_the_mean_size": 45.8, "mean_absolute_difference_in_changes_between_members_as_percent_of_their_mean_size": 20.2}, "B2GP-PLYP-D3(BJ) against ωB97M-V": {"on_each_member's_sign": {"agree": 3, "disagree": 0}, "on_each_pair's_order": {"agree": 3, "disagree": 0}, "mean_difference": -0.0767, "mean_absolute_difference_as_percent_of_the_mean_size": 17.3, "mean_absolute_difference_in_changes_between_members_as_percent_of_their_mean_size": 21.2}, "CCSD(T) against ωB97M-V": {"on_each_member's_sign": {"agree": 2, "disagree": 1}, "on_each_pair's_order": {"agree": 3, "disagree": 0}, "mean_difference": 0.583, "mean_absolute_difference_as_percent_of_the_mean_size": 25.9, "mean_absolute_difference_in_changes_between_members_as_percent_of_their_mean_size": 9.2}}}]}